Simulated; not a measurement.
{"formula": "NaZr2F8", "space_group": "C2/m", "property": "Bader charges", "method": {"name": "r²SCAN, with Bader's analysis of the density", "program": "our DFT code", "known_error": "In our tests on over 100 crystals, our DFT code's and VASP's mean charges of an element differed by 0.01 e in the median, and by about 0.3 e at most, in perchlorates, where our DFT code's match a calculation with all the electrons."}, "notes": ["A Bader charge is not an oxidation state: in a salt it's usually smaller, and in an alloy it also counts how the atoms share the space.", "Our own script averages the atoms' charges, and gives any maximum of the density on a bond between two like atoms of a non-metal or metalloid to those atoms.", "Electrons between the atoms, as in an electride, count as an atom's unless the density has a maximum there.", "The remaining notes are on the crystal's structure and ground state.", "Without a U, r²SCAN can turn an insulating oxide or halide with moments into a metal.", "r²SCAN can give a metal moments that are too large, or that the real one lacks, and can choose the wrong order."], "caution": "The crystal's structure or ground state is in some doubt; see the notes after the results.", "structure": {"cell": {"a": 6.65, "b": 9.78, "c": 4.114, "beta": 103.03}, "sites": [["Na", "2a", 0, 0, 0], ["Zr", "4h", 0, 0.3171, 0.5], ["F", "4g", 0, 0.251, 0], ["F", "4i", 0.3964, 0, 0.2195], ["F", "8j", 0.1945, 0.1381, 0.5738]], "relaxed_in": "r²SCAN", "starting_structure": "a calculated one from the Alexandria database"}, "values": {"mean_charges_e": {"Na": 0.93, "Zr": 2.64, "F": -0.78}, "mean_basin_volumes_Å3": {"Na": 9.1, "Zr": 10.6, "F": 12.5}}, "ground_state": {"method": "r²SCAN", "program": "our DFT code", "energy_above_hull_meV_per_atom": 48, "magnetic_order": "ferromagnetic", "kind_of_order_is_decided_in_this_method": false}, "notes_on_the_results": {"notes": ["The remaining notes are on the crystal's structure and ground state.", "The magnetic order is undecided, since the lowest states are too close to rank with confidence.", "The ground state's Fermi level lies about 0.6 eV above a gap of about 5.8 eV, with 1 electron between them for every 11 atoms, and about 0.5 eV below a gap of about 0.3 eV, with 1 hole between them for every 11 atoms."]}, "run_times": {"this_property": ["Our DFT code, r²SCAN single point with Bader charges (11 atoms, 768 k-points, spin-polarised): 40 s on 16 vCPUs (Intel Xeon)."]}}